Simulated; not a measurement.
{"subject": "Diffusion of one W adatom on Au(111)", "series": ["Adatoms on Au(111), in which the adatom changes", "W adatoms on metals' close-packed faces, in which the substrate's metal changes"], "substrate": "The cell has Au₆₄ and one adatom, in 11.60 × 11.60 Å at 60°, and is 22.6 Å high. It was cut from the fcc crystal (a = 4.101 Å in r²SCAN+rVV10), with close-packed rows along x, and its lowest 32 atoms are held. The clean slab was relaxed in each semilocal method, also from one random shake, which found nothing lower by over 0.02 eV. No other reconstruction was tried, whatever the real face does.", "method": {"r²SCAN+rVV10": "Plane-wave PAW in the DFT code, with a cutoff of 450 eV (the middle of a smooth one), 3 × 3 k-points centred on Γ, Gaussian smearing of 0.15 eV extrapolated to zero, and a dipole correction. Spin is collinear, with a free moment. Each site and saddle is converged to 0.03 eV/Å on DFT's own forces, and each saddle's DFT curvature along its path is negative or nearly zero, unless a doubt says otherwise. Forces had an SCF tolerance of 1e-6 eV an atom, which is looser than the default. Each energy had the default, and the program's search for lower electronic states.", "PBEsol": "Converged in the same way at its own lattice constant (-0.4%), with a cutoff of 420 eV. Its points began at r²SCAN+rVV10's, and it had no search of its own for other sites or paths.", "RPBE": "Converged in the same way at its own lattice constant (+2.4%), with a cutoff of 420 eV. Its points began at r²SCAN+rVV10's, and it had no search of its own for other sites or paths.", "search": "The learned potential PET-MAD-S v1.6.0 and then PET-OMat-S v1.0.0, corrected to this case's 30 r²SCAN+rVV10 points, proposed the structures. From 6 unlike places it found 2 sites and traced 2 paths between sites, and 4 exchanges with one surface atom, of which DFT followed the lowest if it came within about 0.6 eV of the hops. Every energy here is DFT's, but which sites a saddle joins, and the stability of each point in other directions, rest on that corrected potential.", "left_out": "The energies have no zero-point or thermal part, and no spin–orbit coupling. The cell is neutral, and the surface has no defects but those named."}, "known_errors": ["Against 87 measured barriers on flat faces, mostly of metals, r²SCAN+rVV10's median error is 26% (0.08 eV), more often too high than too low, which misses our mark of 20%. Between cases that share an adatom or a substrate and differ by over 0.1 eV, it has the right order in 169 of 186 pairs, with a mean error of 47% of the mean difference. The measurements have errors too, and those of different laboratories sometimes differ severalfold. On the 67 that all three have, the median errors are 25% in r²SCAN+rVV10, 26% in PBEsol and 19% in RPBE.", "Against 26 measured adsorption energies of metal atoms, nearly all on metals, r²SCAN+rVV10's median error is 26% (0.53 eV; always guessing the measured median gives 15%), and it binds too strongly in 21. That misses our mark of 10%.", "A harder search from other starts, begun on another potential, was made for 24 random cases of this sort. It changed none of 31 barriers by over 0.03 eV, and 2 more had a value in only one of the searches. Rearranged structures are only met by chance, and it met one over 0.1 eV below the usual search's lowest in 1 of those cases. In one its lowest site was 1.6 eV (20%) higher.", "In 15 random cases on flat metals, two more layers with a finer k-mesh and more vacuum changed barriers by a mean of 0.01 eV (2% of their mean size) and at most 0.03 eV, and adsorption energies by a mean of 0.04 eV (1% or less of their mean size) and at most 0.14 eV. In 1 case the larger cell gave no barrier. In one more the two cells' lowest sites were unlike structures, 2.8 eV apart.", "In 11 random cases on flat metals, a wider cell changed barriers by a mean of 0.01 eV (3% of their mean size) and at most 0.07 eV, and adsorption energies by a mean of 0.04 eV (1% of their mean size) and at most 0.11 eV. In one more the two cells' lowest sites were unlike structures, 1.1 eV apart."], "meanings": "An adsorption energy is from the clean slab and the free atom, and is negative where the atom binds. A barrier for hopping is the highest saddle on the lowest route that was found from the adatom's lowest site to a copy of it, less that site's energy. A structure counts as rearranged, and not as a site, if an atom of the slab has left its place, or if the adatom lies over 2 Å below where it would touch the slab from above (by covalent radii). In an exchange the adatom takes a surface atom's place, and that atom becomes the adatom. Its barrier also counts from the lowest site.", "doubts": ["Some of these results are doubtful; see the notes after them."], "energies_eV": {"barrier for hopping, in the easiest direction": {"r²SCAN+rVV10": 0.06, "PBEsol": 0.047, "RPBE": 0.04}, "barrier for exchange with a surface atom": {"r²SCAN+rVV10": 0.274, "PBEsol": 0.288, "RPBE": 0.062}, "adsorption energy": {"r²SCAN+rVV10": -3.078, "PBEsol": -3.629, "RPBE": -2.615}, "energy after an exchange, from the adatom's lowest site": {"r²SCAN+rVV10": -2.173}, "adsorption energy in the rearranged structure": {"r²SCAN+rVV10": -4.748}}, "agreement_between_methods": ["The barrier for hopping spans 0.020 eV among these 3 methods, or 41% of their mean size.", "The adsorption energy spans 1.014 eV among these 3 methods, or 33% of their mean size.", "Of the easiest hop and exchange, the easiest hop is lower in r²SCAN+rVV10, PBEsol and RPBE.", "They agree on the sign of each energy that more than one of them gives."], "rates_per_second": {"about": "At 25, 100, 250 and 400 °C, for crossing one copy of that saddle from the site that its barrier counts from, by transition-state theory with no tunnelling or recrossing. Every method takes r²SCAN+rVV10's prefactors, which treat the adatom alone, on a held slab, as a quantum harmonic oscillator. The prefactors haven't been checked against measurements, and an error of 0.1 eV in a barrier changes a rate 49-fold at 25 °C and 5.6-fold at 400 °C.", "hopping, in the easiest direction": {"prefactor": "1.8e12, 1.8e12, 1.8e12, 1.8e12 (from vibrations of 2.3, 2.3 and 3.2 THz at the site, and 3.0 and 3.2 THz across the saddle)", "note": "The barrier is under 3 kT from 25 °C in r²SCAN+rVV10, PBEsol and RPBE. The motion is then no longer by separate hops, and the rate is only a scale.", "r²SCAN+rVV10": "1.8e11, 2.8e11, 4.8e11, 6.5e11", "PBEsol": "2.9e11, 4.2e11, 6.4e11, 8.1e11", "RPBE": "3.8e11, 5.3e11, 7.5e11, 9.1e11", "fastest_over_slowest": "2.2, 1.9, 1.6, 1.4"}, "exchange with a surface atom": {"prefactor": "1.8e12, 1.8e12, 1.8e12, 1.8e12 (assumed to be that for hopping in the easiest direction, so these rates may be tenfold off or more)", "note": "The barrier is under 3 kT from 25 °C in RPBE. The motion is then no longer by separate hops, and the rate is only a scale.", "r²SCAN+rVV10": "4.3e7, 3.6e8, 4.2e9, 1.6e10", "PBEsol": "2.5e7, 2.3e8, 3.1e9, 1.3e10", "RPBE": "1.6e11, 2.7e11, 4.6e11, 6.3e11", "fastest_over_slowest": "6.6e3, 1.1e3, 1.5e2, 49"}}, "routes_in_r²SCAN+rVV10": {"barrier for hopping, in the easiest direction": "Routes of this height span the whole plane. On the corrected potential one of them has 2 moves, of 1.7 and 1.7 Å, and advances by (-2.9, 0.0) Å.", "barrier for exchange with a surface atom": "On the corrected potential the Au atom that is pushed out ends 2.9 Å from where the adatom was."}, "sites_and_saddles_in_r²SCAN+rVV10": {"lowest site": {"place": "an fcc hollow (above no atom of the second layer)", "nearest_neighbours_A": "3 Au at 2.61", "height_over_the_clean_slab's_outermost_atom_A": 1.86, "most_displaced_atom_of_the_slab": "Au, by 0.20 Å", "adatom's_Bader_charge_e": 0.7, "adatom's_Hirshfeld_moment_muB": 3.53, "cell's_moment_muB": 3.9, "change_in_the_work_function_eV": -0.51, "atoms_around_the_adatom_A": "W 0.00 0.00 0.00; Au -1.62 -0.93 -1.82; Au 1.62 -0.93 -1.82; Au 0.00 1.87 -1.82; Au -2.89 1.67 -1.85; Au 0.00 -3.34 -1.85; Au 2.90 1.68 -1.85"}, "saddle of the hop": {"energy_over_the_lowest_site_eV": 0.06, "place": "0.3 Å from a bridge", "nearest_neighbours_A": "2 Au at 2.57, 1 Au at 2.75", "height_over_the_clean_slab's_outermost_atom_A": 1.81, "most_displaced_atom_of_the_slab": "Au, by 0.30 Å", "adatom's_Bader_charge_e": 0.7, "adatom's_Hirshfeld_moment_muB": 3.51, "cell's_moment_muB": 3.8, "change_in_the_work_function_eV": -0.47, "adatom's_rough_share_of_the_motion_along_the_path": 0.67, "atoms_around_the_adatom_A": "W 0.00 0.00 0.00; Au 1.15 1.34 -1.86; Au -0.59 -1.67 -1.86; Au -1.91 1.10 -1.64; Au 2.28 -1.32 -1.67; Au -0.50 3.68 -1.81; Au -3.44 -1.41 -1.81; Au -0.48 0.27 -4.15"}, "saddle of the exchange": {"energy_over_the_lowest_site_eV": 0.274, "nearest_neighbours_A": "1 Au at 2.47, 1 Au at 2.53, 1 Au at 2.54", "height_over_the_clean_slab's_outermost_atom_A": 1.58, "most_displaced_atom_of_the_slab": "Au, by 1.64 Å, with its neighbours 1 W at 2.47, 2 Au at 2.66 Å", "adatom's_Bader_charge_e": 0.94, "adatom's_Hirshfeld_moment_muB": 2.78, "cell's_moment_muB": 3.2, "change_in_the_work_function_eV": -0.25, "adatom's_rough_share_of_the_motion_along_the_path": 0.33, "atoms_around_the_adatom_A": "W 0.00 0.00 0.00; Au -2.12 -1.23 -0.24; Au 1.78 -0.86 -1.59; Au 0.14 1.97 -1.59; Au 0.05 -3.12 -1.48; Au -2.68 1.61 -1.48; Au 3.06 1.77 -1.59"}, "end of the exchange": {"energy_over_the_lowest_site_eV": -2.173, "nearest_neighbours_A": "1 Au at 2.55, 2 Au at 2.75, 3 Au at 2.76, 2 Au at 2.83, 2 Au at 3.03", "height_over_the_clean_slab's_outermost_atom_A": -0.19, "most_displaced_atom_of_the_slab": "Au, by 2.35 Å, with its neighbours 1 W at 2.55, 2 Au at 2.78 Å", "place": "in the place of the atom that it pushed out", "adatom's_Bader_charge_e": 1.23, "adatom's_Hirshfeld_moment_muB": 1.13, "cell's_moment_muB": 1.47, "change_in_the_work_function_eV": -0.17, "atoms_around_the_adatom_A": "W 0.00 0.00 0.00; Au -1.17 -0.68 2.16; Au 1.38 -0.89 -2.20; Au -0.08 1.64 -2.20; Au 1.34 2.40 0.25; Au 2.75 -0.04 0.25; Au -1.50 -0.87 -2.15; Au -1.50 2.39 0.25; Au 1.32 -2.49 0.25; Au -1.53 -2.60 0.20; Au -3.02 -0.02 0.20; Au 2.83 1.63 -2.20; Au -0.08 -3.41 -2.19; Au -2.99 1.64 -2.19"}, "other site 1": {"energy_over_the_lowest_site_eV": 0.036, "place": "an hcp hollow (above an atom of the second layer)", "nearest_neighbours_A": "3 Au at 2.60", "height_over_the_clean_slab's_outermost_atom_A": 1.82, "most_displaced_atom_of_the_slab": "Au, by 0.23 Å", "adatom's_Bader_charge_e": 0.71, "adatom's_Hirshfeld_moment_muB": 3.47, "cell's_moment_muB": 3.75, "change_in_the_work_function_eV": -0.47, "atoms_around_the_adatom_A": "W 0.00 0.00 0.00; Au 1.64 0.95 -1.77; Au -1.64 0.95 -1.78; Au 0.00 -1.90 -1.78; Au 2.90 -1.67 -1.79; Au 0.00 3.35 -1.79; Au -2.90 -1.67 -1.79; Au 0.00 0.00 -4.13"}, "rearranged structure": {"energy_over_the_lowest_site_eV": -1.671, "nearest_neighbours_A": "2 Au at 2.74, 1 Au at 2.75, 1 Au at 2.77, 1 Au at 2.79, 1 Au at 2.81, 1 Au at 2.83, 1 Au at 2.84, 1 Au at 2.86", "height_over_the_clean_slab's_outermost_atom_A": -0.2, "most_displaced_atom_of_the_slab": "Au, by 2.69 Å, with its neighbours 1 Au at 2.70, 1 W at 2.75, 1 Au at 2.77, 1 Au at 2.82, 1 Au at 2.93, 1 Au at 2.99 Å", "adatom's_Bader_charge_e": 1.14, "adatom's_Hirshfeld_moment_muB": 1.61, "cell's_moment_muB": 1.93, "change_in_the_work_function_eV": -0.14, "atoms_around_the_adatom_A": "W 0.00 0.00 0.00; Au 1.41 -0.86 -2.19; Au -0.02 1.66 -2.19; Au -2.72 0.01 0.37; Au -1.51 -0.85 -2.16; Au 2.78 0.00 0.28; Au 1.39 2.43 0.29; Au 1.39 -2.45 0.28; Au -1.42 2.45 0.27; Au -1.40 -2.48 0.26; Au 2.88 1.67 -2.17; Au -2.95 1.64 -2.15; Au -0.03 -3.38 -2.18"}}, "clean_surface": {"work_function_eV": {"r²SCAN+rVV10": 5.18, "PBEsol": 5.23, "RPBE": 4.95}, "top_layer's_d_band_centre_from_the_Fermi_level_eV": {"r²SCAN+rVV10": {"Au": -3.71}}}, "free_atom": {"moment_muB": {"r²SCAN+rVV10": 6.0, "PBEsol": 6.0, "RPBE": 6.0}, "note": "Each is that method's lowest state, while the real atom has 4 unpaired electrons (by ASE's table)."}, "notes_on_the_results": {"doubts": ["The search met a structure in which the atom has gone beneath the surface, or displaced or reacted with its atoms, and which is 1.67 eV lower in r²SCAN+rVV10. So any barriers are those of a metastable adatom, and the barrier to that structure, which wasn't calculated, may be lower."]}, "run_times": ["r²SCAN+rVV10 relaxation of a bulk metal in the DFT code (1 atoms): 8 s on 8 vCPUs (AMD EPYC).", "r²SCAN+rVV10 relaxation of a clean slab (64 atoms): 400 s on 16 vCPUs (AMD EPYC).", "search for sites and paths on the learned potential PET-MAD-S v1.6.0 (65 atoms): 189 s on 8 vCPUs (AMD EPYC).", "r²SCAN+rVV10 single points that steer the search in the DFT code, 9 runs (65 atoms): 69 to 360 s each on 16 vCPUs (AMD EPYC, Intel Xeon 6975P-C, Intel Xeon Platinum 8488C).", "search for sites and paths on the learned potential PET-OMat-S v1.0.0, corrected to the DFT points so far, 6 runs (65 atoms): 88 to 226 s each on 8 vCPUs (AMD EPYC, Intel Xeon).", "r²SCAN+rVV10 points that settle a minimum, and its search for lower states, in the DFT code, 4 runs (65 atoms): 472 to 739 s each on 16 vCPUs (AMD EPYC, Intel Xeon).", "r²SCAN+rVV10 points that settle a saddle, and its search for lower states, in the DFT code, 2 runs (65 atoms): 971 to 1,026 s each on 16 vCPUs (Intel Xeon, Intel Xeon Platinum 8375C).", "r²SCAN+rVV10 single point of a clean slab, with the search for lower states, in the DFT code (64 atoms): 299 s on 16 vCPUs (AMD EPYC).", "r²SCAN+rVV10 states of a free atom in the DFT code (1 atoms): 31 s on 8 vCPUs (AMD EPYC).", "r²SCAN+rVV10 single points for the adatom's vibrations in the DFT code, 2 runs (65 atoms): 526 to 752 s each on 16 vCPUs (AMD EPYC, Intel Xeon 6975P-C).", "PBEsol relaxation of a bulk metal in the DFT code (1 atoms): 7 s on 8 vCPUs (AMD EPYC).", "PBEsol relaxation of a clean slab, 2 runs (64 atoms): 18 to 185 s each on 16 vCPUs (AMD EPYC).", "PBEsol single point of a clean slab, with the search for lower states, in the DFT code (64 atoms): 193 s on 16 vCPUs (AMD EPYC).", "PBEsol states of a free atom in the DFT code (1 atoms): 13 s on 8 vCPUs (AMD EPYC).", "PBEsol points that settle a minimum, and its search for lower states, in the DFT code, 2 runs (65 atoms): 429 to 455 s each on 16 vCPUs (Intel Xeon, Intel Xeon 6975P-C).", "PBEsol points that settle a saddle, and its search for lower states, in the DFT code, 2 runs (65 atoms): 404 to 1,501 s each on 16 vCPUs (AMD EPYC, Intel Xeon).", "RPBE relaxation of a bulk metal in the DFT code (1 atoms): 7 s on 8 vCPUs (AMD EPYC).", "RPBE relaxation of a clean slab, 2 runs (64 atoms): 19 to 195 s each on 16 vCPUs (AMD EPYC).", "RPBE single point of a clean slab, with the search for lower states, in the DFT code (64 atoms): 187 s on 16 vCPUs (AMD EPYC).", "RPBE states of a free atom in the DFT code (1 atoms): 13 s on 8 vCPUs (AMD EPYC).", "RPBE points that settle a minimum, and its search for lower states, in the DFT code, 2 runs (65 atoms): 382 to 402 s each on 16 vCPUs (Intel Xeon, Intel Xeon 6975P-C).", "RPBE points that settle a saddle, and its search for lower states, in the DFT code, 2 runs (65 atoms): 428 to 466 s each on 16 vCPUs (Intel Xeon, Intel Xeon 6975P-C).", "r²SCAN+rVV10 points that settle a minimum, and its search for lower states, in the DFT code (65 atoms): 31 s on one H100.", "r²SCAN+rVV10 points that settle a saddle, and its search for lower states, in the DFT code (65 atoms): 59 s on one H100.", "PBEsol points that settle a saddle, and its search for lower states, in the DFT code (65 atoms): 32 s on one H100.", "RPBE points that settle a saddle, and its search for lower states, in the DFT code (65 atoms): 29 s on one H100."]}